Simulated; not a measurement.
{"formula": "Cu2InAlTe4", "space_group": "I-42m", "property": "lattice thermal conductivity", "of": {"temperature_K": 600}, "method": {"name": "the phonons' Boltzmann equation with three-phonon, four-phonon and isotope scattering, and wave-like tunnelling between branches, on forces from r²SCAN+rVV10", "program": "The DFT code, phono3py 4.13 and FourPhonon 1.3, with our own scripts for the force constants", "known_error": "In our test of r²SCAN near 300 K on 44 crystals that are bonded in three dimensions, it lay typically 13% above single crystals' measured values and 50% above polycrystals', and one in ten was off by a factor of 2."}, "notes": ["In and Al are ordered here on sites with like surroundings, over which a real sample may mix them at random. The conductivity is the ordered model's. Scattering by disorder is left out, so the disordered alloy's may be several times lower, above all where it mixes unlike masses.", "The conductivity is a mean over directions, for the perfect lattice as it is at 0 K, whether or not that survives to this temperature.", "The force constants were fitted to the forces in 140 randomly displaced supercells, with Born charges found by perturbation theory with r²SCAN.", "The strongest bonds set the cubic forces' share, which says little of a loosely held atom.", "The carriers' medians are weighted by the heat that each mode carries, and that of the free path needn't be the product of the other two. These medians follow whichever modes still carry the heat, so more scattering can raise them.", "Branches are counted from the lowest at each wavevector.", "The phonons' mesh has 1,210 wavevectors, and a listed mode's share of the heat is that of all its equivalent wavevectors together. The modes nearest Γ also stand for the longer waves that the mesh misses, so their shares, and those of the lowest frequencies, depend on the mesh. The four-phonon rates are sampled at random, so the lifetime and share of a mode that is scattered mostly that way can be far off.", "Tunnelling between branches is in the conductivity, and is left out of the shares of the heat and of the medians.", "The grains' walls are taken to scatter every phonon. The values by axis within one grain have the bulk crystal's tunnelling.", "Wavevectors q are in the reciprocal axes of the conventional cell.", "The values leave out spin–orbit coupling.", "The remaining notes are on the crystal's structure and ground state.", "r²SCAN+rVV10 puts Cu's and Ag's filled d levels too high, so such a compound's gap is typically 0.6 to 1.1 eV too narrow, and can close.", "With spin–orbit coupling a gap in r²SCAN+rVV10 is usually too narrow, so it needn't be nearer the real one than the gap without."], "caution": "Some of these results are doubtful; see the notes after them.", "values": {"conductivity_W_per_m_K": 3.8, "conductivity_by_axis_W_per_m_K": {"a": 4.1, "b": 4.1, "c": 3.3}, "isotopically_pure_conductivity_W_per_m_K": 3.8, "conductivity_in_100_nm_grains_W_per_m_K": 2.0, "conductivity_by_axis_within_one_100_nm_grain_W_per_m_K": {"a": 2.2, "b": 2.2, "c": 1.7}, "frequency_below_which_heat_is_carried_in_100_nm_grains_cm-1": {"50%": 39, "90%": 90}, "percent_of_heat_by_the_lowest_three_branches_in_100_nm_grains": 67, "lattice_thermal_diffusivity_mm2_per_s": 2.7, "isochoric_heat_capacity_MJ_per_m3_K": 1.44, "heat_carriers": {"median_free_path_nm": 86, "median_speed_km_per_s": 2.0, "median_lifetime_ps": 41, "percent_of_heat_capacity_that_carries_half_the_heat": 0.61}, "frequency_below_which_heat_is_carried_cm-1": {"50%": 29, "90%": 69}, "percent_of_heat_by_frequency_cm-1": {"0 to 20": 30, "20 to 30": 23, "30 to 40": 18, "40 to 50": 10, "50 to 60": 4, "60 to 70": 5, "70 to 80": 2, "80 to 90": 2, "90 to 100": 2, "over 100": 4}, "percent_of_heat_by_branch": {"1": 33, "2": 29, "3": 20, "4": 2, "5": 2, "6": 3, "7 to 24": 11}, "modes_that_carry_the_most_heat": [{"branch": 1, "at": "q = (1/11, 0, 0)", "equivalent_wavevectors": 4, "frequency_cm-1": 11, "speed_km_per_s": 2.3, "lifetime_ps": 320, "percent_of_heat": 4.8}, {"branch": 2, "at": "q = (1/11, 0, 0)", "equivalent_wavevectors": 4, "frequency_cm-1": 12, "speed_km_per_s": 2.3, "lifetime_ps": 310, "percent_of_heat": 4.6}, {"branch": 3, "at": "q = (1/11, 0, 0)", "equivalent_wavevectors": 4, "frequency_cm-1": 18, "speed_km_per_s": 3.6, "lifetime_ps": 110, "percent_of_heat": 4.1}, {"branch": 3, "at": "q = (1/11, 0, 1/5)", "equivalent_wavevectors": 8, "frequency_cm-1": 29, "speed_km_per_s": 3.8, "lifetime_ps": 53, "percent_of_heat": 3.9}, {"branch": 1, "at": "q = (1/11, 0, 1/5)", "equivalent_wavevectors": 8, "frequency_cm-1": 12, "speed_km_per_s": 1.6, "lifetime_ps": 230, "percent_of_heat": 3.0}, {"branch": 2, "at": "q = (1/11, 0, 1/5)", "equivalent_wavevectors": 8, "frequency_cm-1": 18, "speed_km_per_s": 2.3, "lifetime_ps": 86, "percent_of_heat": 2.4}, {"branch": 3, "at": "q = (0, 0, 1/5)", "equivalent_wavevectors": 2, "frequency_cm-1": 20, "speed_km_per_s": 3.6, "lifetime_ps": 100, "percent_of_heat": 2.2}, {"branch": 3, "at": "q = (1/11, 1/11, 0)", "equivalent_wavevectors": 4, "frequency_cm-1": 28, "speed_km_per_s": 3.9, "lifetime_ps": 59, "percent_of_heat": 2.2}], "heat_capacity_weighted_anharmonic_linewidth_percent_of_frequency": 3.4, "that_linewidth_without_four_phonon_scattering_percent": 1.4, "cubic_forces_at_classical_thermal_displacements_percent_of_harmonic": 30, "four_phonon_percent_of_heat_carrying_phonons_scattering": 29, "tunnelling_percent_of_conductivity": 3}, "structure": {"cell": {"a": 6.1, "c": 12.197}, "sites": [["Cu", "4d", 0, 0.5, 0.25], ["In", "2a", 0, 0, 0], ["Al", "2b", 0, 0, 0.5], ["Te", "8i", 0.2372, 0.2372, 0.3638]], "relaxed_in": "r²SCAN+rVV10", "starting_structure": "a calculated one from the Alexandria database"}, "ground_state": {"method": "r²SCAN+rVV10", "program": "dft", "energy_above_hull_meV_per_atom": 3, "magnetic_order": "none"}, "notes_on_the_results": {"notes": ["The conductivity would be 45% higher without four-phonon scattering, and 1% lower in the relaxation-time approximation.", "Our own correction for the longest sound waves, which phono3py's mesh samples poorly, gives 14% of the conductivity.", "Tunnelling isn't calculated again for the mean values without four-phonon scattering, with one isotope of each element and in grains, but is held at 0.11 W/(m K).", "By the fitted force constants, the lowest optical mode at Γ is 50 cm⁻¹, moving the atoms mostly perpendicular to c, with 52% of its kinetic energy on Te, 25% on In and 21% on Cu; and the lowest mode of the waves that double the cell, at q = (1/2, 1/2, 0), is 35 cm⁻¹, moving the atoms mostly perpendicular to c, with 62% of its kinetic energy on Te and 38% on Cu. Under 40 cm⁻¹ the fit can be off by tens of cm⁻¹, and can hide a weak instability.", "A separate calculation of its harmonic spectrum, by frozen waves, found no imaginary mode at its own wavevectors."]}, "run_times": {"this_property": ["Drawing of randomly displaced supercells: 1 s on 4 vCPUs (AMD EPYC).", "r²SCAN+rVV10 single point, 128 runs: from 7 s (24 atoms, 12 k-points) to 36 s (40 atoms, 16 k-points) on 16 vCPUs (AMD EPYC), summing to 30 min.", "r²SCAN+rVV10 single point, 16 runs (24 atoms, 9 k-points): 20 to 24 s each on 4 vCPUs (AMD EPYC), summing to 5.9 min.", "r²SCAN DFPT permittivity and Born charges with their ground state (8 atoms, 200 k-points, further k-points of its own for the field's response): 61 s on 16 vCPUs (AMD EPYC).", "phono3py and FourPhonon, phonon Boltzmann transport with three-phonon scattering and randomly sampled four-phonon processes, after a fit of force constants to given forces (8 atoms, 1,210 three-phonon q-points): 2.6 min on 16 vCPUs (Intel Xeon).", "Together these used 9.4 vCPU-hours."]}}